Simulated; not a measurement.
{"formula": "Sc3MnC4", "space_group": "Immm", "property": "altermagnetism and spin splitting", "method": {"name": "r²SCAN", "program": "dft", "known_error": "Its classing of a given order agreed with a second analysis for all 137 antiferromagnets in our tests, so it is as sure as the calculated order and structure."}, "notes": ["The remaining notes are on the crystal's structure and ground state.", "r²SCAN can give a metal moments that are too large, or that the real one lacks, and can choose the wrong order."], "structure": {"cell": {"a": 3.437, "b": 4.413, "c": 12.042}, "sites": [["Sc", "2a", 0, 0, 0], ["Sc", "4j", 0.5, 0, 0.3096], ["Mn", "2c", 0.5, 0.5, 0], ["C", "8l", 0, 0.3346, 0.3749]], "relaxed_in": "r²SCAN", "starting_structure": "a calculated one, made by putting other elements into a structure from the Materials Project or the Crystallography Open Database and relaxing it with the learned potential PET-OMat"}, "values": {"is_altermagnet": false, "largest_spin_moment_within_a_sphere_μB": 2.56}, "ground_state": {"method": "r²SCAN", "program": "dft", "energy_above_hull_meV_per_atom": 0, "magnetic_order": "antiferromagnetic"}, "notes_on_the_results": {"notes": ["In the calculated order, spins are parallel out to 3.44 Å, and opposed in all of the Mn–Mn pairs at 4.41 Å and in all at 5.59 Å. The real crystal's pattern can be another.", "It isn't an altermagnet, since a translation takes one spin's atoms to the other's, which makes the two spins' bands the same at every k-point. None of the orders that were searched is one."]}}